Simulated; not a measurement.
{"material": "Ti₅Si₃ on ZnTe(110)", "family": "semiconductors under one contact", "design": {"semiconductor": "ZnTe", "face": "(110)", "contact": "Ti5Si3"}, "name": "Ti₅Si₃ on ZnTe(110)", "semiconductor": "ZnTe", "semiconductor_face": "(110)", "contact": "Ti5Si3", "contact_structure": "Mn₅Si₃ type", "contact_space_group": "P6_3/mcm", "spin": "none, so any magnetic order is left out", "terminating_element": null, "segregated_element": null, "method": "Periodic cells of alternating semiconductor and contact, each with two interfaces and its own orientation of the contact, which takes the strain. The learned potential PET-MAD chose each cell's endings and arrangement. Our DFT code then relaxed all but the semiconductor's middle in r²SCAN (PAW, 480 eV). A barrier joins r²SCAN's Fermi level to the bulk's HSE06 band edges through the electrostatic potential in that middle, with spin–orbit coupling in the valence edge. It and the interface energy are means of the cell's two interfaces. The interface energy is against the bulk semiconductor and the strained contact, whose strain energy is the learned potential's, at the chemical potentials given, which are in the middle of any range that is left free, and against the pure element for any added atoms. That with no reservoir has each cell at the potentials that favour it least, of those that the two crystals allow. A relaxation has settled once its forces are under 0.12 eV/Å and the next step promises under 0.03 eV, or once they are under 0.35 eV/Å and two steps have gained under 0.03 eV.", "check_against_measurements": {"summary": "The calculated electron barriers were compared with 84 published values, for cleanly laid metals and a few silicides on 16 semiconductors, and their difference between two semiconductors under one contact was 0.42 eV off (root mean square), or 0.38 eV without two partly finished cases. Diamond, SiC, GaN and ZnO were then set aside, as their barriers had been 0.6 to 1.2 eV off in separate checks of changing the contact, and on the other eleven it was 0.30 eV off, against 0.58 eV for predicting none, with barriers that were 0.16 eV too low on average, and nearly 0.4 eV on ZnS, ZnTe and CdTe. The difference between two contacts on one III–V crystal was worse than predicting none, and so was that between two nitrides or other such compounds on Si or Ge. On Ge, counting a later comparison, six of the seven contacts that were calculated under 0.35 eV measure 0.49 to 0.60. The ordered alloys, InAs, GaSb, AlSb, AlP, BP, BAs, BeTe, CdSe, the polar faces of CdS, compound contacts on any of these but Si and Ge, hole barriers, interface energies and the effect of changing the face are unchecked.", "properties": {"electron barrier": {"bar": "missed, with an error in a change of 0.42 eV, against a bar of 0.40 and 1.50 for predicting no change, once two partly finished cases are counted", "least_change_taken_as_resolved": "0.45 eV"}}, "failed": {"a barrier's change between two contacts on one III–V crystal": "an error in a change of 0.22 eV, against a bar of 0.40 and 0.17 for predicting no change", "a barrier's change between two nitrides or other such compounds on Si or Ge": "an error in a change of 0.36 eV, against a bar of 0.40 and 0.26 for predicting no change"}}, "notes": ["with one cell, the barrier is that of the arrangement found, and another search could give a different one", "every interface is clean and at 0 K; the search lets the outer 3 to 4 Å of each crystal mix, which for a reactive metal can take up most or all of the contact, as that may be only 11 Å thick", "the search is short and can miss the lowest arrangement, and the barriers have no image lowering or band bending", "the k-mesh is shifted to leave out the zone's centre, so states at a band's very edge aren't sampled; a negative barrier means that the Fermi level lies in the band, and its size is rough", "VASP supplied the band edges' small steps from the k-mesh to the true extrema, and the spin–orbit shift"], "caution": "Some of these results are doubtful; see the notes after them.", "electron_barrier_eV": 0.8, "hole_barrier_eV": 1.16, "hse06_band_gap_eV": 1.96, "interface_energy_J_per_m2": 0.94, "interface_energy_with_no_reservoir_J_per_m2": 1.48, "values_are": "means over the cells", "cells_without_a_result": 0, "barrier_standard_error_eV": 0.29, "barrier_standard_error_is": "from the difference between a cell's two interfaces", "chemical_potentials_against_the_elements_eV": {"Zn": -0.57, "Te": -0.57, "Ti": -0.65, "Si": -1.08}, "cells": [{"contact_face": "(10-10)", "contact_strains_percent": [3.6, 0.6], "area_angstrom2": 79.3, "formula": "Si32Te38Ti58Zn34", "electron_barrier_eV": 0.8, "hole_barrier_eV": 1.16, "interface_energy_J_per_m2": 0.94, "rough_electron_barriers_at_the_semiconductors_upper_and_lower_faces_from_the_field_in_its_middle_eV": [0.51, 1.09], "k_mesh": [4, 4, 1], "largest_force_eV_per_angstrom": 0.103, "relaxation_settled": true, "thickest_mixed_layer_angstrom": 0.0, "contact_atoms": 90, "contact_atoms_over_3.6_angstrom_from_the_semiconductors": 68, "structure_from_the_learned_potential": {"lattice_angstrom": [[4.324, 6.115, 0.0], [-8.647, 6.115, 0.0], [0.66, -3.254, 44.238]], "species": ["Ti", "Ti", "Ti", "Ti", "Ti", "Ti", "Ti", "Ti", "Si", "Si", "Si", "Si", "Si", "Si", "Si", "Si", "Ti", "Ti", "Ti", "Ti", "Ti", "Ti", "Ti", "Ti", "Ti", "Te", "Zn", "Te", "Te", "Te", "Te", "Te", "Zn", "Te", "Zn", "Zn", "Zn", "Te", "Te", "Zn", "Te", "Zn", "Te", "Te", "Te", "Zn", "Zn", "Zn", "Te", "Te", "Te", "Zn", "Zn", "Zn", "Te", "Te", "Te", "Zn", "Zn", "Zn", "Te", "Te", "Te", "Zn", "Zn", "Zn", "Te", "Te", "Te", "Zn", "Zn", "Zn", "Te", "Te", "Te", "Zn", "Zn", "Zn", "Zn", "Te", "Zn", "Zn", "Te", "Te", "Zn", "Zn", "Te", "Zn", "Te", "Te", "Te", "Te", "Te", "Zn", "Zn", "Zn", "Te", "Ti", "Ti", "Ti", "Ti", "Ti", "Ti", "Ti", "Ti", "Ti", "Si", "Si", "Si", "Si", "Si", "Si", "Si", "Si", "Ti", "Ti", "Ti", "Ti", "Ti", "Ti", "Ti", "Ti", "Si", "Si", "Si", "Si", "Ti", "Ti", "Ti", "Ti", "Ti", "Ti", "Ti", "Ti", "Ti", "Ti", "Ti", "Ti", "Si", "Si", "Si", "Si", "Si", "Si", "Si", "Si", "Ti", "Ti", "Ti", "Ti", "Ti", "Ti", "Ti", "Ti", "Si", "Si", "Si", "Si", "Ti", "Ti", "Ti", "Ti"], "cartesian_positions_angstrom": [[-5.081, 6.685, -17.349], [0.359, 0.613, -17.316], [-3.971, 3.65, -17.312], [-0.736, 3.655, -17.318], [-4.528, 9.748, -16.768], [-0.18, 6.708, -16.75], [1.973, 5.187, -16.745], [-2.352, 8.222, -16.744], [-2.087, 1.711, -16.406], [-2.573, 5.59, -16.397], [1.707, 2.577, -16.392], [-6.471, 4.744, -16.388], [-4.303, 7.76, -15.046], [3.955, 5.634, -15.011], [-0.426, 8.665, -14.979], [0.006, 4.739, -14.959], [-4.518, 5.163, -14.715], [-6.68, 6.764, -14.666], [-2.365, 3.618, -14.616], [-0.195, 2.128, -14.534], [1.542, 6.661, -14.254], [2.524, 3.723, -14.2], [-1.814, 6.662, -14.159], [-2.959, 9.721, -14.148], [4.19, 5.971, -12.505], [-5.998, 5.217, -12.462], [0.844, 4.948, -12.355], [-7.067, 8.288, -12.214], [-2.0, 2.1, -12.21], [-2.642, 7.819, -11.948], [-4.378, 10.805, -9.859], [-0.034, 4.735, -9.784], [-2.157, 9.202, -9.673], [-4.299, 4.556, -9.651], [-2.152, 3.172, -9.606], [2.11, 3.276, -9.474], [-4.321, 12.201, -7.59], [-6.474, 7.615, -7.577], [-2.126, 1.519, -7.572], [-4.302, 6.063, -7.557], [-2.206, 7.646, -7.554], [-0.011, 6.198, -7.522], [-4.324, 4.586, -5.405], [-4.324, 10.701, -5.405], [0.0, 4.586, -5.405], [-2.162, 9.172, -5.405], [-6.486, 9.172, -5.405], [-2.162, 3.057, -5.405], [-2.162, 7.643, -3.243], [-6.486, 7.643, -3.243], [-2.162, 1.529, -3.243], [-4.324, 6.115, -3.243], [-8.647, 6.115, -3.243], [0.0, 6.115, -3.243], [-4.324, 4.586, -1.081], [-4.324, 10.701, -1.081], [0.0, 4.586, -1.081], [-2.162, 9.172, -1.081], [-6.486, 9.172, -1.081], [-2.162, 3.057, -1.081], [-2.162, 7.643, 1.081], [-6.486, 7.643, 1.081], [-2.162, 1.529, 1.081], [-4.324, 6.115, 1.081], [-8.647, 6.115, 1.081], [0.0, 6.115, 1.081], [-4.324, 4.586, 3.243], [-4.324, 10.701, 3.243], [0.0, 4.586, 3.243], [-2.162, 9.172, 3.243], [-6.486, 9.172, 3.243], [-2.162, 3.057, 3.243], [-2.162, 7.643, 5.405], [-6.486, 7.643, 5.405], [-2.162, 1.529, 5.405], [-4.324, 6.115, 5.405], [-8.647, 6.115, 5.405], [0.0, 6.115, 5.405], [2.131, 3.079, 7.489], [-4.322, 10.626, 7.512], [-2.103, 9.172, 7.551], [-2.193, 3.056, 7.563], [-0.02, 4.565, 7.579], [-4.314, 4.627, 7.614], [-0.08, 0.097, 9.435], [-4.284, 6.312, 9.657], [-6.601, 7.697, 9.669], [0.073, 6.055, 9.719], [-2.009, 7.673, 9.756], [-2.198, 1.594, 9.797], [-4.226, 11.335, 11.934], [-3.356, 4.928, 12.164], [0.241, 4.814, 12.219], [-1.536, 8.598, 12.273], [1.186, 2.114, 12.373], [-2.897, 2.19, 12.39], [-4.577, 8.08, 12.49], [-5.983, 5.69, 12.687], [-3.276, 9.65, 14.231], [-4.443, 3.467, 14.251], [0.936, 6.496, 14.266], [0.008, 0.436, 14.297], [-1.658, 4.979, 14.542], [-3.845, 6.47, 14.662], [0.469, 3.447, 14.69], [-6.045, 8.017, 14.78], [-1.914, 2.371, 14.995], [-1.478, 7.56, 15.045], [2.853, 4.542, 15.076], [-6.202, 5.434, 15.133], [-3.579, 4.544, 16.426], [-4.06, 8.466, 16.446], [0.207, 5.4, 16.443], [0.698, 1.512, 16.503], [0.47, 8.032, 16.792], [2.622, 6.518, 16.802], [-3.859, 11.097, 16.821], [-1.679, 9.553, 16.822], [-1.151, 3.453, 17.361], [-2.232, 6.497, 17.374], [2.09, 3.45, 17.392], [-5.441, 6.533, 17.401], [3.243, 5.092, 18.956], [-1.064, 8.136, 18.954], [-6.621, 4.881, 18.956], [-2.308, 1.821, 18.952], [-3.828, 8.827, 18.954], [0.48, 5.764, 18.95], [0.451, 1.143, 18.977], [-3.851, 4.198, 18.943], [2.087, 3.444, 20.541], [-2.238, 6.503, 20.54], [-5.465, 6.524, 20.543], [-1.143, 3.464, 20.539], [2.634, 6.513, 21.092], [-1.687, 9.568, 21.088], [-3.85, 11.099, 21.091], [0.474, 8.04, 21.093], [0.701, 1.487, 21.472], [-3.622, 4.543, 21.458], [-4.076, 8.482, 21.464], [0.245, 5.423, 21.463], [2.864, 4.544, 22.829], [-1.462, 7.599, 22.831], [-6.239, 5.424, 22.83], [-1.914, 2.366, 22.83], [-6.012, 8.042, 23.205], [-1.69, 4.982, 23.203], [0.473, 3.458, 23.208], [-3.851, 6.512, 23.208], [-0.072, 0.388, 23.757], [-4.396, 3.444, 23.75], [-3.3, 9.58, 23.756], [1.018, 6.524, 23.759], [1.089, 2.034, 25.339], [-3.233, 5.077, 25.339], [-4.467, 7.943, 25.34], [-0.144, 4.879, 25.343], [-6.001, 5.772, 25.341], [-1.671, 2.708, 25.34], [2.623, 4.207, 25.336], [-1.706, 7.251, 25.342]]}, "structure_relaxed_in_r2scan": {"lattice_angstrom": [[4.324, 6.115, 0.0], [-8.647, 6.115, 0.0], [0.671, -3.259, 44.244]], "species": ["Ti", "Ti", "Ti", "Ti", "Ti", "Ti", "Ti", "Ti", "Si", "Si", "Si", "Si", "Si", "Si", "Si", "Si", "Ti", "Ti", "Ti", "Ti", "Ti", "Ti", "Ti", "Ti", "Ti", "Te", "Zn", "Te", "Te", "Te", "Te", "Te", "Zn", "Te", "Zn", "Zn", "Zn", "Te", "Te", "Zn", "Te", "Zn", "Te", "Te", "Te", "Zn", "Zn", "Zn", "Te", "Te", "Te", "Zn", "Zn", "Zn", "Te", "Te", "Te", "Zn", "Zn", "Zn", "Te", "Te", "Te", "Zn", "Zn", "Zn", "Te", "Te", "Te", "Zn", "Zn", "Zn", "Te", "Te", "Te", "Zn", "Zn", "Zn", "Zn", "Te", "Zn", "Zn", "Te", "Te", "Zn", "Zn", "Te", "Zn", "Te", "Te", "Te", "Te", "Te", "Zn", "Zn", "Zn", "Te", "Ti", "Ti", "Ti", "Ti", "Ti", "Ti", "Ti", "Ti", "Ti", "Si", "Si", "Si", "Si", "Si", "Si", "Si", "Si", "Ti", "Ti", "Ti", "Ti", "Ti", "Ti", "Ti", "Ti", "Si", "Si", "Si", "Si", "Ti", "Ti", "Ti", "Ti", "Ti", "Ti", "Ti", "Ti", "Ti", "Ti", "Ti", "Ti", "Si", "Si", "Si", "Si", "Si", "Si", "Si", "Si", "Ti", "Ti", "Ti", "Ti", "Ti", "Ti", "Ti", "Ti", "Si", "Si", "Si", "Si", "Ti", "Ti", "Ti", "Ti"], "cartesian_positions_angstrom": [[-5.094, 6.684, -17.376], [0.325, 0.628, -17.31], [-3.969, 3.658, -17.326], [-0.747, 3.674, -17.291], [-4.543, 9.742, -16.76], [-0.196, 6.71, -16.743], [1.952, 5.188, -16.719], [-2.344, 8.252, -16.744], [-2.099, 1.715, -16.409], [-2.612, 5.614, -16.408], [1.698, 2.567, -16.402], [-6.522, 4.782, -16.406], [-4.312, 7.728, -15.069], [3.956, 5.633, -15.002], [-0.407, 8.668, -14.98], [-0.001, 4.758, -14.923], [-4.56, 5.144, -14.721], [-6.698, 6.761, -14.652], [-2.361, 3.634, -14.607], [-0.208, 2.134, -14.536], [1.555, 6.665, -14.26], [2.527, 3.711, -14.217], [-1.838, 6.675, -14.18], [-2.987, 9.749, -14.181], [4.17, 5.948, -12.498], [-6.002, 5.21, -12.457], [0.931, 4.939, -12.339], [-7.041, 8.282, -12.228], [-2.001, 2.117, -12.213], [-2.672, 7.83, -11.956], [-4.361, 10.779, -9.849], [-0.017, 4.746, -9.794], [-2.123, 9.182, -9.712], [-4.281, 4.559, -9.644], [-2.125, 3.174, -9.609], [2.109, 3.292, -9.428], [-4.324, 12.194, -7.61], [-6.476, 7.606, -7.556], [-2.118, 1.52, -7.56], [-4.293, 6.062, -7.567], [-2.197, 7.652, -7.546], [-0.007, 6.199, -7.544], [-4.324, 4.586, -5.405], [-4.324, 10.701, -5.405], [0.0, 4.586, -5.405], [-2.162, 9.172, -5.405], [-6.486, 9.172, -5.405], [-2.162, 3.057, -5.405], [-2.162, 7.643, -3.243], [-6.486, 7.643, -3.243], [-2.162, 1.529, -3.243], [-4.324, 6.115, -3.243], [-8.647, 6.115, -3.243], [0.0, 6.115, -3.243], [-4.324, 4.586, -1.081], [-4.324, 10.701, -1.081], [0.0, 4.586, -1.081], [-2.162, 9.172, -1.081], [-6.486, 9.172, -1.081], [-2.162, 3.057, -1.081], [-2.162, 7.643, 1.081], [-6.486, 7.643, 1.081], [-2.162, 1.529, 1.081], [-4.324, 6.115, 1.081], [-8.647, 6.115, 1.081], [0.0, 6.115, 1.081], [-4.324, 4.586, 3.243], [-4.324, 10.701, 3.243], [0.0, 4.586, 3.243], [-2.162, 9.172, 3.243], [-6.486, 9.172, 3.243], [-2.162, 3.057, 3.243], [-2.162, 7.643, 5.405], [-6.486, 7.643, 5.405], [-2.162, 1.529, 5.405], [-4.324, 6.115, 5.405], [-8.647, 6.115, 5.405], [0.0, 6.115, 5.405], [2.13, 3.066, 7.515], [-4.325, 10.623, 7.499], [-2.092, 9.175, 7.569], [-2.203, 3.05, 7.582], [-0.02, 4.56, 7.567], [-4.311, 4.647, 7.617], [-0.094, 0.074, 9.449], [-4.289, 6.328, 9.687], [-6.621, 7.68, 9.681], [0.053, 6.048, 9.724], [-2.02, 7.686, 9.768], [-2.205, 1.583, 9.796], [-4.227, 11.346, 11.94], [-3.351, 4.938, 12.155], [0.24, 4.848, 12.224], [-1.528, 8.569, 12.32], [1.17, 2.108, 12.389], [-2.976, 2.209, 12.342], [-4.557, 8.089, 12.477], [-5.981, 5.702, 12.694], [-3.265, 9.627, 14.237], [-4.432, 3.48, 14.252], [0.888, 6.516, 14.261], [0.08, 0.402, 14.311], [-1.669, 4.984, 14.55], [-3.842, 6.48, 14.654], [0.455, 3.424, 14.689], [-6.033, 8.003, 14.74], [-1.911, 2.351, 14.919], [-1.482, 7.569, 15.027], [2.816, 4.529, 15.093], [-6.193, 5.434, 15.142], [-3.612, 4.568, 16.443], [-4.076, 8.464, 16.454], [0.233, 5.378, 16.454], [0.742, 1.489, 16.514], [0.49, 8.037, 16.764], [2.633, 6.529, 16.796], [-3.866, 11.086, 16.818], [-1.679, 9.544, 16.819], [-1.169, 3.438, 17.326], [-2.214, 6.492, 17.369], [2.082, 3.454, 17.406], [-5.433, 6.515, 17.394], [3.238, 5.082, 18.961], [-1.06, 8.125, 18.947], [-6.612, 4.89, 18.956], [-2.3, 1.837, 18.944], [-3.8, 8.852, 18.956], [0.504, 5.793, 18.948], [0.432, 1.122, 18.973], [-3.866, 4.173, 18.945], [2.104, 3.456, 20.567], [-2.222, 6.522, 20.558], [-5.469, 6.513, 20.563], [-1.146, 3.458, 20.547], [2.639, 6.516, 21.082], [-1.683, 9.568, 21.083], [-3.844, 11.101, 21.087], [0.48, 8.043, 21.085], [0.709, 1.493, 21.468], [-3.613, 4.556, 21.45], [-4.079, 8.48, 21.46], [0.244, 5.419, 21.455], [2.876, 4.552, 22.846], [-1.451, 7.607, 22.841], [-6.238, 5.418, 22.843], [-1.911, 2.361, 22.838], [-6.01, 8.042, 23.217], [-1.684, 4.984, 23.211], [0.479, 3.457, 23.217], [-3.844, 6.518, 23.219], [-0.059, 0.399, 23.752], [-4.382, 3.455, 23.732], [-3.299, 9.566, 23.752], [1.016, 6.519, 23.743], [1.087, 2.023, 25.354], [-3.237, 5.066, 25.341], [-4.466, 7.956, 25.356], [-0.132, 4.892, 25.345], [-5.982, 5.797, 25.347], [-1.643, 2.732, 25.343], [2.611, 4.185, 25.348], [-1.725, 7.224, 25.339]]}}], "notes_on_the_results": {"notes": ["in cell 1 the two interfaces together are rich in the semiconductor's anions, as the search could choose among a face's endings and add atoms; a real contact with fewer to draw on could have another barrier", "the search could add or remove atoms at the chemical potentials given, as if from a reservoir, and the interface energy includes what that gained; had the two crystals been their only source, with pure elements left over, the same cells would give 1.48 J/m², or less if those elements reacted in turn", "the calculated gap is 0.2 to 0.4 eV narrower than the measured one"]}, "run_times": ["structure search with the learned potential PET-MAD, 2 runs (162 to 240 atoms): 807 to 1,167 s each on 16 vCPUs (AMD EPYC).", "r²SCAN relaxation in our DFT code (162 atoms): 266 s on 16 vCPUs (Intel Xeon).", "r²SCAN single point in our DFT code (162 atoms): 1,103 s on 60 vCPUs (AMD EPYC)."]}